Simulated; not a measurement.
{"formula": "CrRh5Pt2", "space_group": "I4/mmm", "property": "orbital make-up of the electronic states", "method": {"name": "r²SCAN, with Löwdin's projections of the states", "program": "our DFT code", "known_error": "In our tests on 61 crystals, our DFT code and VASP agreed within 0.05 eV on a centre and 1 point on a share nine times in ten, but another choice of orbitals often changes a share by 10 to 60% of itself, and typically moves a centre by 0.1 eV, or by 0.3 for an early metal's d and 0.7 for a metal's p."}, "notes": ["Our DFT code projects the states on free atoms' orbitals, made orthogonal by Löwdin's method, and our own script averages over energy, so counts and shares are approximate.", "A shell's centre is the mean energy of the middle 80% of its filled states, over all its element's atoms, and its marks are the means around their 10% and 90% points. Its count includes its share of the bonds, so a formally empty shell has one too.", "Energies are from the Fermi level, and states are counted down to −12 eV, or −17 for Cr 3d. A shell may have gaps between its marks, so its centre is a mean and needn't be a level. Weight in a distant band can pull a mark far out, and the centre too.", "Densities of states are of both spins, and are converged to about 5%, except beside narrow peaks and in dips. Those at the Fermi level are averaged over about 0.1 eV, so beside a steep edge they take in its tail.", "The rest of the states lies in shells that aren't named, such as most elements' outer s, or in no orbital, as between the atoms. Most metals' empty p shells aren't projected on, so their neighbours' counts and shares take in part of that weight.", "These states are calculated without spin–orbit coupling, which would split Pt 5d.", "The remaining notes are on the crystal's structure and ground state.", "r²SCAN puts the magnetic metals Cr, Fe and Co too low in energy beside many of their compounds, so one that has been made can seem unstable, most of all where that element is among its competing phases.", "r²SCAN can give a metal moments that are too large, or that the real one lacks, and can choose the wrong order."], "structure": {"cell": {"a": 3.812, "c": 15.423}, "sites": [["Cr", "2a", 0, 0, 0], ["Rh", "2b", 0, 0, 0.5], ["Rh", "8g", 0, 0.5, 0.1196], ["Pt", "4e", 0, 0, 0.2516]], "relaxed_in": "r²SCAN", "starting_structure": "a calculated one from the Alexandria database"}, "values": {"filled_shells": {"Cr 3d": {"electrons_per_atom": 4.8, "centre_eV": -2.37, "lower_mark_eV": -4.9, "upper_mark_eV": -0.6}, "Rh 4d": {"electrons_per_atom": 8.2, "centre_eV": -3.0, "lower_mark_eV": -5.4, "upper_mark_eV": -0.7}, "Pt 5d": {"electrons_per_atom": 8.9, "centre_eV": -3.71, "lower_mark_eV": -6.1, "upper_mark_eV": -1.0}}, "states_at_the_fermi_level_per_eV_per_atom": 0.94, "mean_states_per_eV_per_atom_in_ranges_from_the_fermi_level": {"−1.5 to 0 eV": 1.24, "−0.3 to 0 eV": 1.09, "0 to 0.3 eV": 0.97, "0 to 1.5 eV": 0.87}, "shares_at_the_fermi_level_percent": {"Rh 4d": 65, "Pt 5d": 18, "Cr 3d": 10, "the rest": 7}, "states_at_the_fermi_level_per_eV_per_atom_of_its_element": {"Cr 3d": 0.72, "Rh 4d": 0.99, "Pt 5d": 0.69}}, "ground_state": {"method": "r²SCAN", "program": "our DFT code", "energy_above_hull_meV_per_atom": 35, "magnetic_order": "ferrimagnetic"}, "notes_on_the_results": {"notes": ["Within 1.5 eV of the Fermi level the density of states, per eV and atom and averaged over about 0.1 eV, is highest (1.52) at −1.05 eV. Within 1.5 eV of the Fermi level it is lowest (0.35) at +1.30 eV."]}, "run_times": {"this_property": ["Our DFT code, r²SCAN single point with density of states (8 atoms, 10×10×10 k-mesh, 18×18×18 k-mesh for the density of states, spin-polarised): 59 s on 16 vCPUs (AMD EPYC)."]}}